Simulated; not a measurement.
{"formula": "CsCuF5", "space_group": "Immm", "property": "effective masses", "method": {"name": "r²SCAN without spin–orbit coupling or phonons, as the bare bands' conductivity masses, averaged over each edge's carriers at 300 K", "program": "The DFT code and BoltzTraP2 26.3.1", "known_error": "We have no test on magnets, whose masses depend strongly on the functional."}, "notes": ["A carrier's mass is the harmonic mean over directions.", "The distance to the next band is the least at one k-point, among the states within 0.1 eV of the edge.", "The masses are averaged over magnetic domains.", "The moments are held in their order, which a real crystal may have lost at 300 K. Another order, even of nearly the same energy, can halve or double a heavy mass.", "The remaining notes are on the crystal's structure and ground state.", "r²SCAN can choose the wrong magnetic order, or give one to a crystal that really has none."], "caution": "Some of these results are doubtful; see the notes after them.", "structure": {"cell": {"a": 3.919, "b": 6.86, "c": 8.436}, "sites": [["Cs", "2a", 0, 0, 0], ["Cu", "2c", 0.5, 0.5, 0], ["F", "2d", 0.5, 0, 0.5], ["F", "8l", 0, 0.1824, 0.3535]], "relaxed_in": "r²SCAN", "starting_structure": "a calculated one from the Alexandria database"}, "values": {"electron_mass_mₑ": 0.81, "electron_masses_by_direction_mₑ": {"along a": 0.28, "along c": 16, "along b": 26}, "electron_density_of_states_mass_mₑ": 3.8, "effective_density_of_conduction_states_at_300_K_per_cm3": 1.8e+20, "distance_to_the_next_conduction_band_of_its_spin_eV": 0.42, "hole_mass_mₑ": 0.58, "hole_masses_by_direction_mₑ": {"along a": 0.2, "along c": 11, "along b": 18}, "hole_density_of_states_mass_mₑ": 2.8, "effective_density_of_valence_states_at_300_K_per_cm3": 1.2e+20, "distance_to_the_next_valence_band_of_its_spin_eV": 0.28}, "ground_state": {"method": "r²SCAN", "program": "dft", "energy_above_hull_meV_per_atom": 7, "magnetic_order": "antiferromagnetic"}, "notes_on_the_results": {"notes": ["The gap of these bands, 0.69 eV, is well under HSE06's, 2.50, but HSE06 can overstate the gaps of such compounds, so either may be the nearer.", "The magnetic cell is twice as large as the crystal's primitive cell. That folds the bands, so the next band can be the same one, brought from another wavevector.", "The remaining notes are on the crystal's structure and ground state.", "The crystal lies 7 meV per atom above another structure of this formula, one from our own calculations in space group P-1.", "Without a U, the gap in r²SCAN of a compound with moments on an open d shell can be several times too narrow."]}, "run_times": {"this_property": ["r²SCAN single point with band energies, 5 runs (14 atoms, 192 k-points, spin-polarised): from 15 s to 50 s (both of those: bands at 320 k-points) on 16 vCPUs, summing to 2.3 min.", "BoltzTraP2, band interpolation and Boltzmann transport (14 atoms, 14 bands, 585 irreducible k-points): 10 s on 4 vCPUs (AMD EPYC).", "Together these used 37 vCPU-minutes."]}}